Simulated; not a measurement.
{"formula": "Na2CuP4O12", "space_group": "C2/c", "property": "refractive index and optical absorption", "method": {"name": "r²SCAN by independent particles, moved to HSE06's gap, without excitons, local fields, phonons or spin–orbit coupling", "program": "dft", "known_error": "We have no test on magnets, and in our tests on 54 other crystals with direct gaps over 1.2 eV, it missed the refractive index measured below the gap by 3% on average."}, "notes": ["The onsets share the error of HSE06's gap. In our tests on nine magnetic oxides of copper, HSE06's gap was always wider than the measured one, by 1.4 eV on average.", "The remaining notes are on the crystal's structure and ground state.", "r²SCAN can choose the wrong magnetic order, or give one to a crystal that really has none."], "caution": "Some of these results are doubtful; see the notes after them.", "structure": {"cell": {"a": 9.408, "b": 13.348, "c": 7.767, "beta": 95.4}, "sites": [["Na", "8f", 0.1743, 0.1426, 0.1955], ["Cu", "4e", 0, 0.6378, 0.25], ["P", "8f", 0.1041, 0.1555, 0.6232], ["P", "8f", 0.1385, 0.4264, 0.1765], ["O", "4e", 0, 0.379, 0.25], ["O", "4e", 0, 0.896, 0.25], ["O", "8f", 0.0496, 0.138, 0.4413], ["O", "8f", 0.1226, 0.462, 0.6597], ["O", "8f", 0.1351, 0.2611, 0.6843], ["O", "8f", 0.1737, 0.3674, 0.0253], ["O", "8f", 0.2444, 0.0897, 0.6616]], "relaxed_in": "r²SCAN", "starting_structure": "a measured one from the Crystallography Open Database"}, "values": {"refractive_index_at_long_wavelengths": 1.53, "electronic_permittivity": 2.34, "refractive_index_at_589_nm": 1.54, "refractive_index_at_589_nm_by_polarisation": {"at 44° from a": 1.52, "at 38° from c": 1.54, "along b": 1.57}, "birefringence_at_long_wavelengths": 0.047, "birefringence_at_589_nm": 0.052, "abbe_number": 76, "onset_of_direct_absorption_at_1_per_μm_eV": 4.75, "onset_above_band_gap_eV": 0.07, "onset_of_direct_absorption_at_10_per_μm_eV": 6.13, "direct_absorption_at_589_nm_per_μm": 0, "efficiency_of_an_ideal_solar_cell_0.5_μm_thick_by_direct_absorption_percent": 0.0}, "ground_state": {"method": "r²SCAN", "program": "dft", "energy_above_hull_meV_per_atom": 0, "magnetic_order": "ferromagnetic", "kind_of_order_is_decided_in_this_method": false}, "notes_on_the_results": {"notes": ["Every transition is moved up by 2.81 eV, which makes the least direct gap 4.69 eV, as in HSE06. That is also its band gap.", "The transition across r²SCAN's least direct gap, at Γ, is forbidden or nearly so: its Kane energy 2|p|²/m is under 0.01 eV. No transition at that point up to 3.0 eV higher has a mean Kane energy of 1 eV.", "Some polarisation reaches 1 per μm at 4.73 eV, and each has done so by 5.26 eV. But they don't all reach it at once until 6.75 eV.", "Up to 12 eV, the mean ε₂, smoothed, has peaks of 0.13 at 5.3 eV and 0.59 at 6.3 eV.", "The shift exceeds the gap that it corrects, so the strength of the absorption near the edge is uncertain. Where that absorption is strong, the index is uncertain too, even at long wavelengths. In a magnet one shift for all transitions is crude, and those within an ion's own shell, which colour many such crystals, are missing.", "The remaining notes are on the crystal's structure and ground state.", "The magnetic order is undecided, since the lowest states are too close to rank with confidence.", "Without a U, the gap in r²SCAN of a compound with moments on an open d shell can be several times too narrow."]}, "run_times": {"this_property": ["HSE06 single point with band energies (38 atoms, 3×3×3 k-mesh, bands at 5 k-points, spin-polarised): 79 s on 32 vCPUs (AMD EPYC).", "r²SCAN single point with independent-particle optics, 2 runs (38 atoms, 80 k-points, spin-polarised): 90 s (1 k-point for the optics, 53 empty bands) and 45 min (107 empty bands) on 16 vCPUs (AMD EPYC).", "Together these used 13 vCPU-hours."]}}